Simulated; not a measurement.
{"formula": "SrFe3Cl12", "space_group": "R3c", "property": "magnetic ground state among collinear orders", "method": {"name": "r²SCAN+U+rVV10 (U = 2.5 eV on Fe)", "program": "dft", "known_error": "On oxides and halides with a U in our tests, it told rightly whether a magnet has a net moment or is an antiferromagnet in 158 of 184, missed measured ordered moments by 0.3 μB on average, and gave an order to 10 of 11 that really have none. Its competing phases and elements may have used any of our builds. Put on one zero, their energies agreed within 0.13 meV per atom in nine of ten, but about one magnetic run in fifty ended in another state."}, "notes": ["The moments are spins alone, and a site's is that within a sphere whose radius is about 0.4 of its atom's shortest bond.", "A label such as Cl1 counts that element's sites, in the structure's order.", "The polarisation is averaged over about 0.1 eV."], "caution": "Some of these results are doubtful; see the notes after them.", "values": {"magnetic_order": "ferromagnetic", "kind_of_order_is_decided_in_this_method": false, "net_moment_μB_per_formula_unit": 14.0, "magnetisation_T": 0.32, "site_moments_μB": {"Fe": 3.81, "Cl1": 0.12, "Cl2": 0.1, "Cl3": 0.09, "Cl4": 0.08}, "spin_polarisation_at_fermi_level_percent": 100, "whole_band_gap_of_the_insulating_spin_eV": 2.87, "list_of_orders": [{"order": "parallel spins", "energy_meV_per_magnetic_atom": 0}, {"order": "spins opposed in none of the Fe–Fe pairs at 5.52 Å and half at 6.34 Å", "energy_meV_per_magnetic_atom": 3.3}, {"order": "spins opposed in none of the Fe–Fe pairs at 5.52 Å and all at 6.34 Å", "energy_meV_per_magnetic_atom": 6.2}, {"order": "spins opposed in 1/3 of the Fe–Fe pairs at 5.52 Å and 1/3 at 6.34 Å", "energy_meV_per_magnetic_atom": 13.0}]}, "structure": {"cell": {"a": 10.383, "c": 32.782}, "sites": [["Sr", "6a", 0, 0, 0], ["Fe", "18b", 0.0163, 0.3703, 0.2786], ["Cl", "18b", 0.0166, 0.4861, 0.3349], ["Cl", "18b", 0.0804, 0.5502, 0.9524], ["Cl", "18b", 0.0928, 0.5358, 0.2287], ["Cl", "18b", 0.1031, 0.5561, 0.5999]], "relaxed_in": "r²SCAN+U+rVV10 (U = 2.5 eV on Fe)", "starting_structure": "a calculated one from the Alexandria database"}, "ground_state": {"method": "r²SCAN+U+rVV10", "program": "dft", "energy_above_hull_meV_per_atom": 121}, "notes_on_the_results": {"notes": ["By their coarse meshes of k-points, the list's energies can be several meV off.", "The magnetic order is undecided, since the lowest states are too close to rank with confidence. One of them has opposed spins and no net moment, and the values are for another.", "This is the lowest state found from 14 collinear starts. The list's distances and energies, per Fe, are from rougher runs with fewer k-points, on the structure relaxed from parallel spins. With the full k-points, and relaxed only where that promised a gain, the best other state lies 3.1 meV per Fe higher. The list leaves out further states, from +15.6 up.", "The electrons with a U may settle in several states, and this is the lowest that a search found in this cell.", "The ground state's Fermi level lies about 0.1 eV below a gap of about 2.4 eV, with 2 holes between them for every 32 atoms. It is a half-metal, with its gap in the minority spin.", "The crystal comes out as a metal with its U, which suits insulators: a U favours moments, and an order of charges or orbitals that would open a gap can be missed."]}}